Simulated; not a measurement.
{"formula": "Ba2Sr3As4", "space_group": "P2_1/c", "property": "point defect", "of": {"defect": "interstitial H"}, "method": {"name": "DD-RSH-CAM supercell at one k-point, with the atoms held where r²SCAN+rVV10 left them after a search in PBEsol, and corrected for its size", "program": "VASP 6.6.1, with our DFT code for the band gap and the permittivities, and pydefect 0.10.1 for the correction", "known_error": "Hydrogen's levels were 0.13 eV from measured ones on average in eight semiconductors."}, "notes": ["Charges from +1 to −1 were calculated, in a supercell of 54 atoms whose images lie 11.8 Å apart. There, at one k-point, VASP relaxed 13 defect structures with PBEsol, and then, with r²SCAN+rVV10, the best at each charge that the defect held. A relaxation stops, often at its first step in the second functional, once it is predicted to gain under 4 meV more in the first or 8 meV in the second, and that gain is counted. One that runs out of steps may have up to 50 meV left. The size correction (after Kumagai and Oba) uses a static permittivity of 18 to 21 by axis.", "Only a few of its possible places were calculated, so a lower one may have been missed. Only the nearest neighbours are listed, so longer bonds may be left out."], "caution": "Some of these results are doubtful; see the notes after them.", "structure": {"cell": {"a": 8.911, "b": 8.352, "c": 8.284, "beta": 114.13}, "sites": [["Ba", "4e", 0.3058, 0.1785, 0.4529], ["Sr", "2a", 0, 0, 0], ["Sr", "4e", 0.2854, 0.6516, 0.288], ["As", "4e", 0.003, 0.1085, 0.6097], ["As", "4e", 0.3954, 0.5349, 0.6785]], "relaxed_in": "r²SCAN+rVV10", "starting_structure": "a guess, made by putting other elements into another crystal's structure, and relaxing or resizing it with learned potentials"}, "values": {"host_band_gap_eV": 1.4, "stable_charges": null, "transition_levels": [{"charges": "+1/-1", "above_valence_band_eV": null, "below_conduction_band_eV": null}]}, "ground_state": {"method": "r²SCAN+rVV10", "program": "our DFT code", "energy_above_hull_meV_per_atom": 0, "magnetic_order": "none"}, "notes_on_the_results": {"notes": ["VASP then ran DD-RSH-CAM on two of the defect's structures and on the perfect cell, with the atoms held. Those are the states that were stable in r²SCAN or might become so, and the hybrid hasn't tested any other charge. The valence-band top is the perfect cell's highest level, moved by r²SCAN's step from its k-point to the true top, and the gap of 1.4 eV is DD-RSH-CAM's by our DFT code. DD-RSH-CAM's share of exact exchange falls from 100% at short range to 12% at long range, which is the inverse of the crystal's electronic permittivity, and is half way between at 0.4 Å.", "As the Fermi level rises through the gap, the defect's charge seems to go from +1 to −1. (+1/−1) isn't settled: at a charge of 0, its hole might trap itself in so polar a crystal, and no distortion that would trap it was calculated. Whatever that state's energy, the charges +1 and −1 cross 0.70 eV above the valence-band top and 0.70 eV below the conduction-band bottom, so the acceptor level is at least that deep. The charge of +1 may not be stable at all, since the state at a charge of 0 may lie lower.", "Counting from the valence-band top, the study from r²SCAN+rVV10's energies, in HSE06's gap of 1.3 eV, has (+1/−1) unsettled at 0.56 eV.", "At a charge of +1, it has 1 As at 1.57 Å. At a charge of −1, it has 1 As at 1.65 Å.", "The remaining notes are on the crystal's structure and ground state.", "At its size, the gap in r²SCAN+rVV10 is typically 20 to 40% too narrow, by our tests, and can be under half the real one."]}, "run_times": {"this_property": ["Our DFT code, r²SCAN DFPT permittivity and Born charges with their ground state (18 atoms, 40 k-points, 192-point k-mesh for the field's response in a reduced basis): 13 min on 16 vCPUs (Intel Xeon).", "Our DFT code, RPA@r²SCAN dielectric matrix at one q-point with its ground state (18 atoms, 1 k-point, 2,347 empty bands, 100 eV screening cutoff): 43 s on 16 vCPUs (AMD EPYC).", "Our DFT code, DD-RSH-CAM single point (18 atoms, 36 k-points): 5.9 min on 32 vCPUs (AMD EPYC).", "Our DFT code, DD-RSH-CAM's screened stand-in single point with band energies (18 atoms, 36 k-points, bands at 8 k-points): 9.1 min on 32 vCPUs (AMD EPYC).", "Our DFT code, r²SCAN single point (18 atoms, 16 k-points): 13 s on 4 vCPUs (Intel Xeon).", "Our DFT code, r²SCAN single point (18 atoms, 72 k-points): 20 s on 16 vCPUs (Intel Xeon).", "Our DFT code, r²SCAN single point with band energies, 4 runs (18 atoms, 16 k-points): from 10 s (bands at 20 k-points) to 20 s (bands at 55 k-points) on 16 vCPUs (Intel Xeon), summing to 61 s.", "Our DFT code, r²SCAN single point with band energies, 3 runs (18 atoms): from 24 s (16 k-points, bands at 5 k-points) to 43 s (36 k-points, bands at 4 k-points) on 4 vCPUs (Intel Xeon), summing to 92 s.", "Our DFT code, HSE06 single point with band energies (18 atoms, 36 k-points, bands at 7 k-points): 10 min on 32 vCPUs (Intel Xeon).", "Our DFT code, r²SCAN DFPT Γ-point phonons, permittivity and Born charges with their ground state (18 atoms, 40 k-points, 192-point k-mesh for the field's response in a reduced basis): 27 min on 16 vCPUs (Intel Xeon).", "pydefect, finite-size charge corrections, 15 runs: 2 to 3 s each on 4 vCPUs (AMD EPYC), summing to 34 s.", "Its runs, timed or not, include those on the perfect crystal, and the semilocal search for the defect's structures."]}}